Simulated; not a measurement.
{"series": "XPS lines: the N vacancy in a stack of Al₀.₂₅Ga₀.₇₅N on GaN(0001), by its depth at interface 1, the Ga face, (0001), of GaN under Al₀.₂₅Ga₀.₇₅N", "what_changes": "its depth. The atom with the hole differs too, as each member says", "about": "These values are gathered from the members' own records, and the series may have further members that aren't given here. A pair of members is compared in the methods that have both. The methods disagree on it if two put it in opposite orders, each by more than any stated margin, and it's otherwise too close to tell if one is within that margin. Signs are counted likewise. A percentage is null where the mean size is within the margin. Agreement between methods doesn't show that they're right.", "quantities": [{"quantity": "the change that the defect makes in an atom's Ga 2p binding energy, in eV, with the defect in charge −1", "methods_and_checks": ["XPS binding energies by ΔSCF in VASP 6.6.1, with plane waves to 420 eV and PAW potentials, in the screened hybrid HSE06, the meta-GGA r²SCAN and the GGA PBEsol, each self-consistent. A binding energy is the total energy with one core electron taken from one atom, less the ground state's, with the atoms held. The valence electrons relax about the hole. The hole is spherical and has no spin, and the other core electrons are frozen, so there are no multiplets, spin–orbit splittings, satellites or widths. The structures were relaxed beforehand in our DFT code's HSE06. The runs have the one k-point (¼, ¼, ¼). The electron leaves the cell, and the hole's periodic images are removed by this study's own solution of Komsa and Pasquarello's model, with the layers' calculated optical permittivities. That leaves a lone hole at its nearest interface, with the thick layer on each side going on for ever, and with any layer of under 8.5 Å between them as it is. No layer has free carriers. The defect has the lowest form that a search found near its site, from starts that were built by rule or proposed by learned potentials. It's named as it was built, and its bonds show what it became. Only a few of the added and near atoms have a hole. Most near ones were picked for a bond to an added atom or for the largest change of their potential in our DFT code, so they aren't typical. Each charge has the spin that a search for lower electronic states found in our DFT code, and keeps it with the hole. Of the charges that stayed at the defect, those given are up to three that HSE06 has lowest as the Fermi level crosses the gap of GaN, with the one at its top, and the neutral one of a bare O vacancy. None under −4 was tried, and those over +4 only for some impurities and added protons. The defect's own images are removed by that model too, with static permittivities, and its cell is lined up with the clean stack at the far atoms. Each binding energy is calculated as a difference from the same line in a gas. A shift uses no measured value. The valence edge of GaN is its bulk's, at the layer's middle in the clean stack, in each functional's own bands, and a crystal's includes spin–orbit coupling. Its distance from this cell's last filled level is our DFT code's, with r²SCAN's for PBEsol. A measurement from the Fermi level is higher by that level's height over the edge. Against measurements, this study's HSE06 values (r²SCAN's at metals) were off on average by 0.32 eV (28.4%) in 55 shifts of atoms at interfaces or defects (with the right sign in 50 of the 51 of 0.3 eV or more), 0.33 eV (12.1%) in 16 shifts between layers (with the right sign in 16 of the 16 of 0.3 eV or more) and 0.42 eV (42% of a typical shift of 1 eV) in 38 lines counted from another element's or from a metal's Fermi level. Our marks are 25% with nine right signs in ten for each of the first two groups, and 0.5 eV for the third. By those, the first misses. Without GeO₂'s values, whose miss led us to change Ge's PAW file, the first group was 0.29 eV (26.6%) off, and the first misses. 49 more measured values have no calculated one. A measured peak's assignment to a bonding is itself often inferred, and some were measured on another shell, as Ga's and Ge's 3d. Of the shifts in the first two groups, Ga's 6 were 0.39 eV (55%) off, too small. As a test of the frozen core, HSE06's shifts between gas molecules were set against all-electron ΔSCF in PySCF: Ga 2p was, on average over 2 shifts, 0.08 eV (5%) too large. Each value is one atom's, in one small model, and atoms of one bonding differ by a few tenths of an eV in a glass. The core is frozen but for the hole."], "members": [{"member": "a vacancy of N (built at N97), 4.2 Å into the GaN from interface 1: Ga125, 1.8 Å from the defect's centre, with bonds to three N and one Ga", "HSE06": -0.86, "r²SCAN": -0.85, "PBEsol": -0.79}, {"member": "a vacancy of N (built at N133), 1.6 Å into the GaN from interface 1: Ga153, 1.8 Å from the defect's centre, with bonds to three N and one Ga", "HSE06": -0.86, "r²SCAN": -0.85, "PBEsol": -0.79}, {"member": "a vacancy of N (built at N161), 1.0 Å into the Al₀.₂₅Ga₀.₇₅N from interface 1: Ga189, 1.8 Å from the defect's centre, with bonds to three N and one Ga", "HSE06": -0.86, "r²SCAN": -0.85, "PBEsol": -0.79}, {"member": "a vacancy of N (built at N69), 6.2 Å into the GaN from interface 2: Ga89, 1.8 Å from the defect's centre, with bonds to three N and one Ga", "HSE06": -0.86, "r²SCAN": -0.85, "PBEsol": -0.78}], "agreement": {"margin": 0.1, "all methods": {"on_each_member's_sign": {"agree": 4, "disagree": 0}, "on_each_pair's_order": {"agree": 0, "disagree": 0, "too_close_to_tell": 6}}, "r²SCAN against HSE06": {"on_each_member's_sign": {"agree": 4, "disagree": 0}, "on_each_pair's_order": {"agree": 0, "disagree": 0, "too_close_to_tell": 6}, "mean_difference": 0.01, "mean_absolute_difference_as_percent_of_the_mean_size": 1.2, "mean_absolute_difference_in_changes_between_members_as_percent_of_their_mean_size": null}, "PBEsol against HSE06": {"on_each_member's_sign": {"agree": 4, "disagree": 0}, "on_each_pair's_order": {"agree": 0, "disagree": 0, "too_close_to_tell": 6}, "mean_difference": 0.0725, "mean_absolute_difference_as_percent_of_the_mean_size": 8.4, "mean_absolute_difference_in_changes_between_members_as_percent_of_their_mean_size": null}}}, {"quantity": "the change that the defect makes in an atom's Ga 2p binding energy, in eV, with the defect in charge 0", "methods_and_checks": ["XPS binding energies by ΔSCF in VASP 6.6.1, with plane waves to 420 eV and PAW potentials, in the screened hybrid HSE06, the meta-GGA r²SCAN and the GGA PBEsol, each self-consistent. A binding energy is the total energy with one core electron taken from one atom, less the ground state's, with the atoms held. The valence electrons relax about the hole. The hole is spherical and has no spin, and the other core electrons are frozen, so there are no multiplets, spin–orbit splittings, satellites or widths. The structures were relaxed beforehand in our DFT code's HSE06. The runs have the one k-point (¼, ¼, ¼). The electron leaves the cell, and the hole's periodic images are removed by this study's own solution of Komsa and Pasquarello's model, with the layers' calculated optical permittivities. That leaves a lone hole at its nearest interface, with the thick layer on each side going on for ever, and with any layer of under 8.5 Å between them as it is. No layer has free carriers. The defect has the lowest form that a search found near its site, from starts that were built by rule or proposed by learned potentials. It's named as it was built, and its bonds show what it became. Only a few of the added and near atoms have a hole. Most near ones were picked for a bond to an added atom or for the largest change of their potential in our DFT code, so they aren't typical. Each charge has the spin that a search for lower electronic states found in our DFT code, and keeps it with the hole. Of the charges that stayed at the defect, those given are up to three that HSE06 has lowest as the Fermi level crosses the gap of GaN, with the one at its top, and the neutral one of a bare O vacancy. None under −4 was tried, and those over +4 only for some impurities and added protons. The defect's own images are removed by that model too, with static permittivities, and its cell is lined up with the clean stack at the far atoms. Each binding energy is calculated as a difference from the same line in a gas. A shift uses no measured value. The valence edge of GaN is its bulk's, at the layer's middle in the clean stack, in each functional's own bands, and a crystal's includes spin–orbit coupling. Its distance from this cell's last filled level is our DFT code's, with r²SCAN's for PBEsol. A measurement from the Fermi level is higher by that level's height over the edge. Against measurements, this study's HSE06 values (r²SCAN's at metals) were off on average by 0.32 eV (28.4%) in 55 shifts of atoms at interfaces or defects (with the right sign in 50 of the 51 of 0.3 eV or more), 0.33 eV (12.1%) in 16 shifts between layers (with the right sign in 16 of the 16 of 0.3 eV or more) and 0.42 eV (42% of a typical shift of 1 eV) in 38 lines counted from another element's or from a metal's Fermi level. Our marks are 25% with nine right signs in ten for each of the first two groups, and 0.5 eV for the third. By those, the first misses. Without GeO₂'s values, whose miss led us to change Ge's PAW file, the first group was 0.29 eV (26.6%) off, and the first misses. 49 more measured values have no calculated one. A measured peak's assignment to a bonding is itself often inferred, and some were measured on another shell, as Ga's and Ge's 3d. Of the shifts in the first two groups, Ga's 6 were 0.39 eV (55%) off, too small. As a test of the frozen core, HSE06's shifts between gas molecules were set against all-electron ΔSCF in PySCF: Ga 2p was, on average over 2 shifts, 0.08 eV (5%) too large. Each value is one atom's, in one small model, and atoms of one bonding differ by a few tenths of an eV in a glass. The core is frozen but for the hole."], "members": [{"member": "a vacancy of N (built at N97), 4.2 Å into the GaN from interface 1: Ga125, 1.9 Å from the defect's centre, with bonds to three N", "HSE06": -0.23, "r²SCAN": -0.25, "PBEsol": -0.23}, {"member": "a vacancy of N (built at N133), 1.6 Å into the GaN from interface 1: Ga153, 1.9 Å from the defect's centre, with bonds to three N", "HSE06": -0.23, "r²SCAN": -0.25, "PBEsol": -0.22}, {"member": "a vacancy of N (built at N161), 1.0 Å into the Al₀.₂₅Ga₀.₇₅N from interface 1: Ga189, 1.9 Å from the defect's centre, with bonds to three N", "HSE06": -0.23, "r²SCAN": -0.25, "PBEsol": -0.22}, {"member": "a vacancy of N (built at N69), 6.2 Å into the GaN from interface 2: Ga89, 1.9 Å from the defect's centre, with bonds to three N", "HSE06": -0.23, "r²SCAN": -0.25, "PBEsol": -0.22}], "agreement": {"margin": 0.1, "all methods": {"on_each_member's_sign": {"agree": 4, "disagree": 0}, "on_each_pair's_order": {"agree": 0, "disagree": 0, "too_close_to_tell": 6}}, "r²SCAN against HSE06": {"on_each_member's_sign": {"agree": 4, "disagree": 0}, "on_each_pair's_order": {"agree": 0, "disagree": 0, "too_close_to_tell": 6}, "mean_difference": -0.02, "mean_absolute_difference_as_percent_of_the_mean_size": 8.7, "mean_absolute_difference_in_changes_between_members_as_percent_of_their_mean_size": null}, "PBEsol against HSE06": {"on_each_member's_sign": {"agree": 4, "disagree": 0}, "on_each_pair's_order": {"agree": 0, "disagree": 0, "too_close_to_tell": 6}, "mean_difference": 0.0075, "mean_absolute_difference_as_percent_of_the_mean_size": 3.3, "mean_absolute_difference_in_changes_between_members_as_percent_of_their_mean_size": null}}}, {"quantity": "the change that the defect makes in an atom's Ga 2p binding energy, in eV, with the defect in charge +1", "methods_and_checks": ["XPS binding energies by ΔSCF in VASP 6.6.1, with plane waves to 420 eV and PAW potentials, in the screened hybrid HSE06, the meta-GGA r²SCAN and the GGA PBEsol, each self-consistent. A binding energy is the total energy with one core electron taken from one atom, less the ground state's, with the atoms held. The valence electrons relax about the hole. The hole is spherical and has no spin, and the other core electrons are frozen, so there are no multiplets, spin–orbit splittings, satellites or widths. The structures were relaxed beforehand in our DFT code's HSE06. The runs have the one k-point (¼, ¼, ¼). The electron leaves the cell, and the hole's periodic images are removed by this study's own solution of Komsa and Pasquarello's model, with the layers' calculated optical permittivities. That leaves a lone hole at its nearest interface, with the thick layer on each side going on for ever, and with any layer of under 8.5 Å between them as it is. No layer has free carriers. The defect has the lowest form that a search found near its site, from starts that were built by rule or proposed by learned potentials. It's named as it was built, and its bonds show what it became. Only a few of the added and near atoms have a hole. Most near ones were picked for a bond to an added atom or for the largest change of their potential in our DFT code, so they aren't typical. Each charge has the spin that a search for lower electronic states found in our DFT code, and keeps it with the hole. Of the charges that stayed at the defect, those given are up to three that HSE06 has lowest as the Fermi level crosses the gap of GaN, with the one at its top, and the neutral one of a bare O vacancy. None under −4 was tried, and those over +4 only for some impurities and added protons. The defect's own images are removed by that model too, with static permittivities, and its cell is lined up with the clean stack at the far atoms. Each binding energy is calculated as a difference from the same line in a gas. A shift uses no measured value. The valence edge of GaN is its bulk's, at the layer's middle in the clean stack, in each functional's own bands, and a crystal's includes spin–orbit coupling. Its distance from this cell's last filled level is our DFT code's, with r²SCAN's for PBEsol. A measurement from the Fermi level is higher by that level's height over the edge. Against measurements, this study's HSE06 values (r²SCAN's at metals) were off on average by 0.32 eV (28.4%) in 55 shifts of atoms at interfaces or defects (with the right sign in 50 of the 51 of 0.3 eV or more), 0.33 eV (12.1%) in 16 shifts between layers (with the right sign in 16 of the 16 of 0.3 eV or more) and 0.42 eV (42% of a typical shift of 1 eV) in 38 lines counted from another element's or from a metal's Fermi level. Our marks are 25% with nine right signs in ten for each of the first two groups, and 0.5 eV for the third. By those, the first misses. Without GeO₂'s values, whose miss led us to change Ge's PAW file, the first group was 0.29 eV (26.6%) off, and the first misses. 49 more measured values have no calculated one. A measured peak's assignment to a bonding is itself often inferred, and some were measured on another shell, as Ga's and Ge's 3d. Of the shifts in the first two groups, Ga's 6 were 0.39 eV (55%) off, too small. As a test of the frozen core, HSE06's shifts between gas molecules were set against all-electron ΔSCF in PySCF: Ga 2p was, on average over 2 shifts, 0.08 eV (5%) too large. Each value is one atom's, in one small model, and atoms of one bonding differ by a few tenths of an eV in a glass. The core is frozen but for the hole."], "members": [{"member": "a vacancy of N (built at N97), 4.2 Å into the GaN from interface 1: Ga125, 2.0 Å from the defect's centre, with bonds to three N", "HSE06": 0.6, "r²SCAN": 0.52, "PBEsol": 0.49}, {"member": "a vacancy of N (built at N133), 1.6 Å into the GaN from interface 1: Ga153, 2.0 Å from the defect's centre, with bonds to three N", "HSE06": 0.61, "r²SCAN": 0.53, "PBEsol": 0.5}, {"member": "a vacancy of N (built at N161), 1.0 Å into the Al₀.₂₅Ga₀.₇₅N from interface 1: Ga189, 2.0 Å from the defect's centre, with bonds to three N", "HSE06": 0.63, "r²SCAN": 0.55, "PBEsol": 0.53}, {"member": "a vacancy of N (built at N193), 3.5 Å into the Al₀.₂₅Ga₀.₇₅N from interface 1: Ga221, 2.0 Å from the defect's centre, with bonds to three N", "HSE06": 0.56, "r²SCAN": 0.49, "PBEsol": 0.46}, {"member": "a vacancy of N (built at N225), 6.1 Å into the Al₀.₂₅Ga₀.₇₅N from interface 1: Ga253, 2.0 Å from the defect's centre, with bonds to three N", "HSE06": 0.57, "r²SCAN": 0.5, "PBEsol": 0.47}, {"member": "a vacancy of N (built at N69), 6.2 Å into the GaN from interface 2: Ga89, 2.0 Å from the defect's centre, with bonds to three N", "HSE06": 0.61, "r²SCAN": 0.53, "PBEsol": 0.5}], "agreement": {"margin": 0.1, "all methods": {"on_each_member's_sign": {"agree": 6, "disagree": 0}, "on_each_pair's_order": {"agree": 0, "disagree": 0, "too_close_to_tell": 15}}, "r²SCAN against HSE06": {"on_each_member's_sign": {"agree": 6, "disagree": 0}, "on_each_pair's_order": {"agree": 0, "disagree": 0, "too_close_to_tell": 15}, "mean_difference": -0.0767, "mean_absolute_difference_as_percent_of_the_mean_size": 12.8, "mean_absolute_difference_in_changes_between_members_as_percent_of_their_mean_size": null}, "PBEsol against HSE06": {"on_each_member's_sign": {"agree": 6, "disagree": 0}, "on_each_pair's_order": {"agree": 0, "disagree": 0, "too_close_to_tell": 15}, "mean_difference": -0.105, "mean_absolute_difference_as_percent_of_the_mean_size": 17.6, "mean_absolute_difference_in_changes_between_members_as_percent_of_their_mean_size": null}}}, {"quantity": "the change that the defect makes in an atom's Ga 2p binding energy, in eV, with the defect in charge +3", "methods_and_checks": ["XPS binding energies by ΔSCF in VASP 6.6.1, with plane waves to 420 eV and PAW potentials, in the screened hybrid HSE06, the meta-GGA r²SCAN and the GGA PBEsol, each self-consistent. A binding energy is the total energy with one core electron taken from one atom, less the ground state's, with the atoms held. The valence electrons relax about the hole. The hole is spherical and has no spin, and the other core electrons are frozen, so there are no multiplets, spin–orbit splittings, satellites or widths. The structures were relaxed beforehand in our DFT code's HSE06. The runs have the one k-point (¼, ¼, ¼). The electron leaves the cell, and the hole's periodic images are removed by this study's own solution of Komsa and Pasquarello's model, with the layers' calculated optical permittivities. That leaves a lone hole at its nearest interface, with the thick layer on each side going on for ever, and with any layer of under 8.5 Å between them as it is. No layer has free carriers. The defect has the lowest form that a search found near its site, from starts that were built by rule or proposed by learned potentials. It's named as it was built, and its bonds show what it became. Only a few of the added and near atoms have a hole. Most near ones were picked for a bond to an added atom or for the largest change of their potential in our DFT code, so they aren't typical. Each charge has the spin that a search for lower electronic states found in our DFT code, and keeps it with the hole. Of the charges that stayed at the defect, those given are up to three that HSE06 has lowest as the Fermi level crosses the gap of GaN, with the one at its top, and the neutral one of a bare O vacancy. None under −4 was tried, and those over +4 only for some impurities and added protons. The defect's own images are removed by that model too, with static permittivities, and its cell is lined up with the clean stack at the far atoms. Each binding energy is calculated as a difference from the same line in a gas. A shift uses no measured value. The valence edge of GaN is its bulk's, at the layer's middle in the clean stack, in each functional's own bands, and a crystal's includes spin–orbit coupling. Its distance from this cell's last filled level is our DFT code's, with r²SCAN's for PBEsol. A measurement from the Fermi level is higher by that level's height over the edge. Against measurements, this study's HSE06 values (r²SCAN's at metals) were off on average by 0.32 eV (28.4%) in 55 shifts of atoms at interfaces or defects (with the right sign in 50 of the 51 of 0.3 eV or more), 0.33 eV (12.1%) in 16 shifts between layers (with the right sign in 16 of the 16 of 0.3 eV or more) and 0.42 eV (42% of a typical shift of 1 eV) in 38 lines counted from another element's or from a metal's Fermi level. Our marks are 25% with nine right signs in ten for each of the first two groups, and 0.5 eV for the third. By those, the first misses. Without GeO₂'s values, whose miss led us to change Ge's PAW file, the first group was 0.29 eV (26.6%) off, and the first misses. 49 more measured values have no calculated one. A measured peak's assignment to a bonding is itself often inferred, and some were measured on another shell, as Ga's and Ge's 3d. Of the shifts in the first two groups, Ga's 6 were 0.39 eV (55%) off, too small. As a test of the frozen core, HSE06's shifts between gas molecules were set against all-electron ΔSCF in PySCF: Ga 2p was, on average over 2 shifts, 0.08 eV (5%) too large. Each value is one atom's, in one small model, and atoms of one bonding differ by a few tenths of an eV in a glass. The core is frozen but for the hole."], "members": [{"member": "a vacancy of N (built at N97), 4.2 Å into the GaN from interface 1: Ga125, 2.4 Å from the defect's centre, with bonds to three N", "HSE06": 1.95, "r²SCAN": 1.82, "PBEsol": 1.7}, {"member": "a vacancy of N (built at N133), 1.6 Å into the GaN from interface 1: Ga153, 2.4 Å from the defect's centre, with bonds to three N", "HSE06": 1.96, "r²SCAN": 1.79, "PBEsol": 1.7}, {"member": "a vacancy of N (built at N161), 1.0 Å into the Al₀.₂₅Ga₀.₇₅N from interface 1: Ga189, 2.4 Å from the defect's centre, with bonds to three N", "HSE06": 1.97}, {"member": "a vacancy of N (built at N193), 3.5 Å into the Al₀.₂₅Ga₀.₇₅N from interface 1: Ga221, 2.4 Å from the defect's centre, with bonds to three N", "HSE06": 1.91, "PBEsol": 1.67}, {"member": "a vacancy of N (built at N225), 6.1 Å into the Al₀.₂₅Ga₀.₇₅N from interface 1: Ga253, 2.4 Å from the defect's centre, with bonds to three N", "HSE06": 1.93}, {"member": "a vacancy of N (built at N69), 6.2 Å into the GaN from interface 2: Ga89, 2.4 Å from the defect's centre, with bonds to three N", "HSE06": 1.95, "r²SCAN": 1.8, "PBEsol": 1.7}], "agreement": {"margin": 0.1, "all methods": {"on_each_member's_sign": {"agree": 4, "disagree": 0}, "on_each_pair's_order": {"agree": 0, "disagree": 0, "too_close_to_tell": 6}}, "PBEsol against HSE06": {"on_each_member's_sign": {"agree": 4, "disagree": 0}, "on_each_pair's_order": {"agree": 0, "disagree": 0, "too_close_to_tell": 6}, "mean_difference": -0.25, "mean_absolute_difference_as_percent_of_the_mean_size": 12.9, "mean_absolute_difference_in_changes_between_members_as_percent_of_their_mean_size": null}, "r²SCAN against HSE06": {"on_each_member's_sign": {"agree": 3, "disagree": 0}, "on_each_pair's_order": {"agree": 0, "disagree": 0, "too_close_to_tell": 3}, "mean_difference": -0.15, "mean_absolute_difference_as_percent_of_the_mean_size": 7.7, "mean_absolute_difference_in_changes_between_members_as_percent_of_their_mean_size": null}}}, {"quantity": "the change that the defect makes in an atom's N 1s binding energy, in eV, with the defect in charge +3", "methods_and_checks": ["XPS binding energies by ΔSCF in VASP 6.6.1, with plane waves to 420 eV and PAW potentials, in the screened hybrid HSE06, the meta-GGA r²SCAN and the GGA PBEsol, each self-consistent. A binding energy is the total energy with one core electron taken from one atom, less the ground state's, with the atoms held. The valence electrons relax about the hole. The hole is spherical and has no spin, and the other core electrons are frozen, so there are no multiplets, spin–orbit splittings, satellites or widths. The structures were relaxed beforehand in our DFT code's HSE06. The runs have the one k-point (¼, ¼, ¼). The electron leaves the cell, and the hole's periodic images are removed by this study's own solution of Komsa and Pasquarello's model, with the layers' calculated optical permittivities. That leaves a lone hole at its nearest interface, with the thick layer on each side going on for ever, and with any layer of under 8.5 Å between them as it is. No layer has free carriers. The defect has the lowest form that a search found near its site, from starts that were built by rule or proposed by learned potentials. It's named as it was built, and its bonds show what it became. Only a few of the added and near atoms have a hole. Most near ones were picked for a bond to an added atom or for the largest change of their potential in our DFT code, so they aren't typical. Each charge has the spin that a search for lower electronic states found in our DFT code, and keeps it with the hole. Of the charges that stayed at the defect, those given are up to three that HSE06 has lowest as the Fermi level crosses the gap of GaN, with the one at its top, and the neutral one of a bare O vacancy. None under −4 was tried, and those over +4 only for some impurities and added protons. The defect's own images are removed by that model too, with static permittivities, and its cell is lined up with the clean stack at the far atoms. Each binding energy is calculated as a difference from the same line in a gas, and put on an absolute scale by the measured N 1s at 405.56 eV in NH₃ (as given in Huang, J. Chem. Theory Comput., 20, 7990, 2024). A shift uses no measured value. The valence edge of GaN is its bulk's, at the layer's middle in the clean stack, in each functional's own bands, and a crystal's includes spin–orbit coupling. Its distance from this cell's last filled level is our DFT code's, with r²SCAN's for PBEsol. A measurement from the Fermi level is higher by that level's height over the edge. Against measurements, this study's HSE06 values (r²SCAN's at metals) were off on average by 0.32 eV (28.4%) in 55 shifts of atoms at interfaces or defects (with the right sign in 50 of the 51 of 0.3 eV or more), 0.33 eV (12.1%) in 16 shifts between layers (with the right sign in 16 of the 16 of 0.3 eV or more) and 0.42 eV (42% of a typical shift of 1 eV) in 38 lines counted from another element's or from a metal's Fermi level. Our marks are 25% with nine right signs in ten for each of the first two groups, and 0.5 eV for the third. By those, the first misses. Without GeO₂'s values, whose miss led us to change Ge's PAW file, the first group was 0.29 eV (26.6%) off, and the first misses. 49 more measured values have no calculated one. A measured peak's assignment to a bonding is itself often inferred, and some were measured on another shell, as Ga's and Ge's 3d. As a test of the frozen core, HSE06's shifts between gas molecules were set against all-electron ΔSCF in PySCF: N 1s was, on average over 5 shifts, 0.07 eV (2%) off. Each value is one atom's, in one small model, and atoms of one bonding differ by a few tenths of an eV in a glass. The core is frozen but for the hole."], "members": [{"member": "a vacancy of N (built at N97), 4.2 Å into the GaN from interface 1: N112, 3.2 Å from the defect's centre, with bonds to four Ga", "HSE06": 1.29, "r²SCAN": 1.22, "PBEsol": 1.13}, {"member": "a vacancy of N (built at N133), 1.6 Å into the GaN from interface 1: N176, 3.2 Å from the defect's centre, with bonds to three Ga and one Al", "HSE06": 1.4, "r²SCAN": 1.32, "PBEsol": 1.23}, {"member": "a vacancy of N (built at N161), 1.0 Å into the Al₀.₂₅Ga₀.₇₅N from interface 1: N176, 3.2 Å from the defect's centre, with bonds to three Ga and one Al", "HSE06": 1.31, "r²SCAN": 1.24, "PBEsol": 1.14}, {"member": "a vacancy of N (built at N193), 3.5 Å into the Al₀.₂₅Ga₀.₇₅N from interface 1: N129, 4.9 Å from the defect's centre, with bonds to four Ga and one Al", "HSE06": 1.21, "r²SCAN": 1.17, "PBEsol": 1.11}, {"member": "a vacancy of N (built at N225), 6.1 Å into the Al₀.₂₅Ga₀.₇₅N from interface 1: N161, 4.9 Å from the defect's centre, with bonds to four Ga and one Al", "HSE06": 1.22, "r²SCAN": 1.17, "PBEsol": 1.11}, {"member": "a vacancy of N (built at N69), 6.2 Å into the GaN from interface 2: N65, 3.2 Å from the defect's centre, with bonds to four Ga", "HSE06": 1.29, "r²SCAN": 1.22, "PBEsol": 1.13}], "agreement": {"margin": 0.1, "all methods": {"on_each_member's_sign": {"agree": 6, "disagree": 0}, "on_each_pair's_order": {"agree": 2, "disagree": 0, "too_close_to_tell": 13}}, "r²SCAN against HSE06": {"on_each_member's_sign": {"agree": 6, "disagree": 0}, "on_each_pair's_order": {"agree": 2, "disagree": 0, "too_close_to_tell": 13}, "mean_difference": -0.0633, "mean_absolute_difference_as_percent_of_the_mean_size": 4.9, "mean_absolute_difference_in_changes_between_members_as_percent_of_their_mean_size": null}, "PBEsol against HSE06": {"on_each_member's_sign": {"agree": 6, "disagree": 0}, "on_each_pair's_order": {"agree": 2, "disagree": 0, "too_close_to_tell": 13}, "mean_difference": -0.145, "mean_absolute_difference_as_percent_of_the_mean_size": 11.3, "mean_absolute_difference_in_changes_between_members_as_percent_of_their_mean_size": null}}}, {"quantity": "the change that the defect makes in an atom's N 1s binding energy, in eV, with the defect in charge +1", "methods_and_checks": ["XPS binding energies by ΔSCF in VASP 6.6.1, with plane waves to 420 eV and PAW potentials, in the screened hybrid HSE06, the meta-GGA r²SCAN and the GGA PBEsol, each self-consistent. A binding energy is the total energy with one core electron taken from one atom, less the ground state's, with the atoms held. The valence electrons relax about the hole. The hole is spherical and has no spin, and the other core electrons are frozen, so there are no multiplets, spin–orbit splittings, satellites or widths. The structures were relaxed beforehand in our DFT code's HSE06. The runs have the one k-point (¼, ¼, ¼). The electron leaves the cell, and the hole's periodic images are removed by this study's own solution of Komsa and Pasquarello's model, with the layers' calculated optical permittivities. That leaves a lone hole at its nearest interface, with the thick layer on each side going on for ever, and with any layer of under 8.5 Å between them as it is. No layer has free carriers. The defect has the lowest form that a search found near its site, from starts that were built by rule or proposed by learned potentials. It's named as it was built, and its bonds show what it became. Only a few of the added and near atoms have a hole. Most near ones were picked for a bond to an added atom or for the largest change of their potential in our DFT code, so they aren't typical. Each charge has the spin that a search for lower electronic states found in our DFT code, and keeps it with the hole. Of the charges that stayed at the defect, those given are up to three that HSE06 has lowest as the Fermi level crosses the gap of GaN, with the one at its top, and the neutral one of a bare O vacancy. None under −4 was tried, and those over +4 only for some impurities and added protons. The defect's own images are removed by that model too, with static permittivities, and its cell is lined up with the clean stack at the far atoms. Each binding energy is calculated as a difference from the same line in a gas, and put on an absolute scale by the measured N 1s at 405.56 eV in NH₃ (as given in Huang, J. Chem. Theory Comput., 20, 7990, 2024). A shift uses no measured value. The valence edge of GaN is its bulk's, at the layer's middle in the clean stack, in each functional's own bands, and a crystal's includes spin–orbit coupling. Its distance from this cell's last filled level is our DFT code's, with r²SCAN's for PBEsol. A measurement from the Fermi level is higher by that level's height over the edge. Against measurements, this study's HSE06 values (r²SCAN's at metals) were off on average by 0.32 eV (28.4%) in 55 shifts of atoms at interfaces or defects (with the right sign in 50 of the 51 of 0.3 eV or more), 0.33 eV (12.1%) in 16 shifts between layers (with the right sign in 16 of the 16 of 0.3 eV or more) and 0.42 eV (42% of a typical shift of 1 eV) in 38 lines counted from another element's or from a metal's Fermi level. Our marks are 25% with nine right signs in ten for each of the first two groups, and 0.5 eV for the third. By those, the first misses. Without GeO₂'s values, whose miss led us to change Ge's PAW file, the first group was 0.29 eV (26.6%) off, and the first misses. 49 more measured values have no calculated one. A measured peak's assignment to a bonding is itself often inferred, and some were measured on another shell, as Ga's and Ge's 3d. As a test of the frozen core, HSE06's shifts between gas molecules were set against all-electron ΔSCF in PySCF: N 1s was, on average over 5 shifts, 0.07 eV (2%) off. Each value is one atom's, in one small model, and atoms of one bonding differ by a few tenths of an eV in a glass. The core is frozen but for the hole."], "members": [{"member": "a vacancy of N (built at N97), 4.2 Å into the GaN from interface 1: N112, 3.2 Å from the defect's centre, with bonds to four Ga", "HSE06": 0.4, "r²SCAN": 0.38, "PBEsol": 0.36}, {"member": "a vacancy of N (built at N133), 1.6 Å into the GaN from interface 1: N176, 3.2 Å from the defect's centre, with bonds to three Ga and one Al", "HSE06": 0.39, "r²SCAN": 0.36, "PBEsol": 0.34}, {"member": "a vacancy of N (built at N161), 1.0 Å into the Al₀.₂₅Ga₀.₇₅N from interface 1: N176, 3.2 Å from the defect's centre, with bonds to three Ga and one Al", "HSE06": 0.41, "r²SCAN": 0.39, "PBEsol": 0.36}, {"member": "a vacancy of N (built at N193), 3.5 Å into the Al₀.₂₅Ga₀.₇₅N from interface 1: N129, 5.1 Å from the defect's centre, with bonds to four Ga", "HSE06": 0.35, "r²SCAN": 0.34, "PBEsol": 0.32}, {"member": "a vacancy of N (built at N225), 6.1 Å into the Al₀.₂₅Ga₀.₇₅N from interface 1: N161, 5.1 Å from the defect's centre, with bonds to four Ga", "HSE06": 0.35, "r²SCAN": 0.33, "PBEsol": 0.32}, {"member": "a vacancy of N (built at N69), 6.2 Å into the GaN from interface 2: N65, 3.2 Å from the defect's centre, with bonds to four Ga", "HSE06": 0.41, "r²SCAN": 0.38, "PBEsol": 0.36}], "agreement": {"margin": 0.1, "all methods": {"on_each_member's_sign": {"agree": 6, "disagree": 0}, "on_each_pair's_order": {"agree": 0, "disagree": 0, "too_close_to_tell": 15}}, "r²SCAN against HSE06": {"on_each_member's_sign": {"agree": 6, "disagree": 0}, "on_each_pair's_order": {"agree": 0, "disagree": 0, "too_close_to_tell": 15}, "mean_difference": -0.0217, "mean_absolute_difference_as_percent_of_the_mean_size": 5.6, "mean_absolute_difference_in_changes_between_members_as_percent_of_their_mean_size": null}, "PBEsol against HSE06": {"on_each_member's_sign": {"agree": 6, "disagree": 0}, "on_each_pair's_order": {"agree": 0, "disagree": 0, "too_close_to_tell": 15}, "mean_difference": -0.0417, "mean_absolute_difference_as_percent_of_the_mean_size": 10.8, "mean_absolute_difference_in_changes_between_members_as_percent_of_their_mean_size": null}}}, {"quantity": "the change that the defect makes in an atom's N 1s binding energy, in eV, with the defect in charge 0", "methods_and_checks": ["XPS binding energies by ΔSCF in VASP 6.6.1, with plane waves to 420 eV and PAW potentials, in the screened hybrid HSE06, the meta-GGA r²SCAN and the GGA PBEsol, each self-consistent. A binding energy is the total energy with one core electron taken from one atom, less the ground state's, with the atoms held. The valence electrons relax about the hole. The hole is spherical and has no spin, and the other core electrons are frozen, so there are no multiplets, spin–orbit splittings, satellites or widths. The structures were relaxed beforehand in our DFT code's HSE06. The runs have the one k-point (¼, ¼, ¼). The electron leaves the cell, and the hole's periodic images are removed by this study's own solution of Komsa and Pasquarello's model, with the layers' calculated optical permittivities. That leaves a lone hole at its nearest interface, with the thick layer on each side going on for ever, and with any layer of under 8.5 Å between them as it is. No layer has free carriers. The defect has the lowest form that a search found near its site, from starts that were built by rule or proposed by learned potentials. It's named as it was built, and its bonds show what it became. Only a few of the added and near atoms have a hole. Most near ones were picked for a bond to an added atom or for the largest change of their potential in our DFT code, so they aren't typical. Each charge has the spin that a search for lower electronic states found in our DFT code, and keeps it with the hole. Of the charges that stayed at the defect, those given are up to three that HSE06 has lowest as the Fermi level crosses the gap of GaN, with the one at its top, and the neutral one of a bare O vacancy. None under −4 was tried, and those over +4 only for some impurities and added protons. The defect's own images are removed by that model too, with static permittivities, and its cell is lined up with the clean stack at the far atoms. Each binding energy is calculated as a difference from the same line in a gas, and put on an absolute scale by the measured N 1s at 405.56 eV in NH₃ (as given in Huang, J. Chem. Theory Comput., 20, 7990, 2024). A shift uses no measured value. The valence edge of GaN is its bulk's, at the layer's middle in the clean stack, in each functional's own bands, and a crystal's includes spin–orbit coupling. Its distance from this cell's last filled level is our DFT code's, with r²SCAN's for PBEsol. A measurement from the Fermi level is higher by that level's height over the edge. Against measurements, this study's HSE06 values (r²SCAN's at metals) were off on average by 0.32 eV (28.4%) in 55 shifts of atoms at interfaces or defects (with the right sign in 50 of the 51 of 0.3 eV or more), 0.33 eV (12.1%) in 16 shifts between layers (with the right sign in 16 of the 16 of 0.3 eV or more) and 0.42 eV (42% of a typical shift of 1 eV) in 38 lines counted from another element's or from a metal's Fermi level. Our marks are 25% with nine right signs in ten for each of the first two groups, and 0.5 eV for the third. By those, the first misses. Without GeO₂'s values, whose miss led us to change Ge's PAW file, the first group was 0.29 eV (26.6%) off, and the first misses. 49 more measured values have no calculated one. A measured peak's assignment to a bonding is itself often inferred, and some were measured on another shell, as Ga's and Ge's 3d. As a test of the frozen core, HSE06's shifts between gas molecules were set against all-electron ΔSCF in PySCF: N 1s was, on average over 5 shifts, 0.07 eV (2%) off. Each value is one atom's, in one small model, and atoms of one bonding differ by a few tenths of an eV in a glass. The core is frozen but for the hole."], "members": [{"member": "a vacancy of N (built at N97), 4.2 Å into the GaN from interface 1: N112, 3.2 Å from the defect's centre, with bonds to four Ga", "HSE06": -0.14, "r²SCAN": -0.14, "PBEsol": -0.13}, {"member": "a vacancy of N (built at N133), 1.6 Å into the GaN from interface 1: N176, 3.2 Å from the defect's centre, with bonds to three Ga and one Al", "HSE06": -0.21, "r²SCAN": -0.21, "PBEsol": -0.19}, {"member": "a vacancy of N (built at N161), 1.0 Å into the Al₀.₂₅Ga₀.₇₅N from interface 1: N176, 3.2 Å from the defect's centre, with bonds to three Ga and one Al", "HSE06": -0.16, "r²SCAN": -0.16, "PBEsol": -0.15}, {"member": "a vacancy of N (built at N69), 6.2 Å into the GaN from interface 2: N65, 3.1 Å from the defect's centre, with bonds to four Ga", "HSE06": 0.0, "r²SCAN": 0.0, "PBEsol": 0.0}], "agreement": {"margin": 0.1, "all methods": {"on_each_member's_sign": {"agree": 3, "disagree": 0, "too_close_to_tell": 1}, "on_each_pair's_order": {"agree": 3, "disagree": 0, "too_close_to_tell": 3}}, "r²SCAN against HSE06": {"on_each_member's_sign": {"agree": 3, "disagree": 0, "too_close_to_tell": 1}, "on_each_pair's_order": {"agree": 3, "disagree": 0, "too_close_to_tell": 3}, "mean_difference": 0.0, "mean_absolute_difference_as_percent_of_the_mean_size": 0.0, "mean_absolute_difference_in_changes_between_members_as_percent_of_their_mean_size": 0.0}, "PBEsol against HSE06": {"on_each_member's_sign": {"agree": 3, "disagree": 0, "too_close_to_tell": 1}, "on_each_pair's_order": {"agree": 3, "disagree": 0, "too_close_to_tell": 3}, "mean_difference": 0.01, "mean_absolute_difference_as_percent_of_the_mean_size": 7.8, "mean_absolute_difference_in_changes_between_members_as_percent_of_their_mean_size": 9.2}}}, {"quantity": "the change that the defect makes in an atom's N 1s binding energy, in eV, with the defect in charge −1", "methods_and_checks": ["XPS binding energies by ΔSCF in VASP 6.6.1, with plane waves to 420 eV and PAW potentials, in the screened hybrid HSE06, the meta-GGA r²SCAN and the GGA PBEsol, each self-consistent. A binding energy is the total energy with one core electron taken from one atom, less the ground state's, with the atoms held. The valence electrons relax about the hole. The hole is spherical and has no spin, and the other core electrons are frozen, so there are no multiplets, spin–orbit splittings, satellites or widths. The structures were relaxed beforehand in our DFT code's HSE06. The runs have the one k-point (¼, ¼, ¼). The electron leaves the cell, and the hole's periodic images are removed by this study's own solution of Komsa and Pasquarello's model, with the layers' calculated optical permittivities. That leaves a lone hole at its nearest interface, with the thick layer on each side going on for ever, and with any layer of under 8.5 Å between them as it is. No layer has free carriers. The defect has the lowest form that a search found near its site, from starts that were built by rule or proposed by learned potentials. It's named as it was built, and its bonds show what it became. Only a few of the added and near atoms have a hole. Most near ones were picked for a bond to an added atom or for the largest change of their potential in our DFT code, so they aren't typical. Each charge has the spin that a search for lower electronic states found in our DFT code, and keeps it with the hole. Of the charges that stayed at the defect, those given are up to three that HSE06 has lowest as the Fermi level crosses the gap of GaN, with the one at its top, and the neutral one of a bare O vacancy. None under −4 was tried, and those over +4 only for some impurities and added protons. The defect's own images are removed by that model too, with static permittivities, and its cell is lined up with the clean stack at the far atoms. Each binding energy is calculated as a difference from the same line in a gas, and put on an absolute scale by the measured N 1s at 405.56 eV in NH₃ (as given in Huang, J. Chem. Theory Comput., 20, 7990, 2024). A shift uses no measured value. The valence edge of GaN is its bulk's, at the layer's middle in the clean stack, in each functional's own bands, and a crystal's includes spin–orbit coupling. Its distance from this cell's last filled level is our DFT code's, with r²SCAN's for PBEsol. A measurement from the Fermi level is higher by that level's height over the edge. Against measurements, this study's HSE06 values (r²SCAN's at metals) were off on average by 0.32 eV (28.4%) in 55 shifts of atoms at interfaces or defects (with the right sign in 50 of the 51 of 0.3 eV or more), 0.33 eV (12.1%) in 16 shifts between layers (with the right sign in 16 of the 16 of 0.3 eV or more) and 0.42 eV (42% of a typical shift of 1 eV) in 38 lines counted from another element's or from a metal's Fermi level. Our marks are 25% with nine right signs in ten for each of the first two groups, and 0.5 eV for the third. By those, the first misses. Without GeO₂'s values, whose miss led us to change Ge's PAW file, the first group was 0.29 eV (26.6%) off, and the first misses. 49 more measured values have no calculated one. A measured peak's assignment to a bonding is itself often inferred, and some were measured on another shell, as Ga's and Ge's 3d. As a test of the frozen core, HSE06's shifts between gas molecules were set against all-electron ΔSCF in PySCF: N 1s was, on average over 5 shifts, 0.07 eV (2%) off. Each value is one atom's, in one small model, and atoms of one bonding differ by a few tenths of an eV in a glass. The core is frozen but for the hole."], "members": [{"member": "a vacancy of N (built at N97), 4.2 Å into the GaN from interface 1: N112, 3.2 Å from the defect's centre, with bonds to four Ga", "HSE06": -0.62, "r²SCAN": -0.6, "PBEsol": -0.56}, {"member": "a vacancy of N (built at N133), 1.6 Å into the GaN from interface 1: N176, 3.3 Å from the defect's centre, with bonds to three Ga and one Al", "HSE06": -0.75, "r²SCAN": -0.72, "PBEsol": -0.68}, {"member": "a vacancy of N (built at N161), 1.0 Å into the Al₀.₂₅Ga₀.₇₅N from interface 1: N176, 3.2 Å from the defect's centre, with bonds to three Ga and one Al", "HSE06": -0.66, "r²SCAN": -0.64, "PBEsol": -0.6}, {"member": "a vacancy of N (built at N69), 6.2 Å into the GaN from interface 2: N65, 3.0 Å from the defect's centre, with bonds to four Ga", "HSE06": -0.42, "r²SCAN": -0.41, "PBEsol": -0.38}], "agreement": {"margin": 0.1, "all methods": {"on_each_member's_sign": {"agree": 4, "disagree": 0}, "on_each_pair's_order": {"agree": 4, "disagree": 0, "too_close_to_tell": 2}}, "r²SCAN against HSE06": {"on_each_member's_sign": {"agree": 4, "disagree": 0}, "on_each_pair's_order": {"agree": 4, "disagree": 0, "too_close_to_tell": 2}, "mean_difference": 0.02, "mean_absolute_difference_as_percent_of_the_mean_size": 3.3, "mean_absolute_difference_in_changes_between_members_as_percent_of_their_mean_size": 5.8}, "PBEsol against HSE06": {"on_each_member's_sign": {"agree": 4, "disagree": 0}, "on_each_pair's_order": {"agree": 4, "disagree": 0, "too_close_to_tell": 2}, "mean_difference": 0.0575, "mean_absolute_difference_as_percent_of_the_mean_size": 9.4, "mean_absolute_difference_in_changes_between_members_as_percent_of_their_mean_size": 8.7}}}, {"quantity": "the change that the defect makes in an atom's Al 2p binding energy, in eV, with the defect in charge +1", "methods_and_checks": ["XPS binding energies by ΔSCF in VASP 6.6.1, with plane waves to 420 eV and PAW potentials, in the screened hybrid HSE06, the meta-GGA r²SCAN and the GGA PBEsol, each self-consistent. A binding energy is the total energy with one core electron taken from one atom, less the ground state's, with the atoms held. The valence electrons relax about the hole. The hole is spherical and has no spin, and the other core electrons are frozen, so there are no multiplets, spin–orbit splittings, satellites or widths. The structures were relaxed beforehand in our DFT code's HSE06. The runs have the one k-point (¼, ¼, ¼). The electron leaves the cell, and the hole's periodic images are removed by this study's own solution of Komsa and Pasquarello's model, with the layers' calculated optical permittivities. That leaves a lone hole at its nearest interface, with the thick layer on each side going on for ever, and with any layer of under 8.5 Å between them as it is. No layer has free carriers. The defect has the lowest form that a search found near its site, from starts that were built by rule or proposed by learned potentials. It's named as it was built, and its bonds show what it became. Only a few of the added and near atoms have a hole. Most near ones were picked for a bond to an added atom or for the largest change of their potential in our DFT code, so they aren't typical. Each charge has the spin that a search for lower electronic states found in our DFT code, and keeps it with the hole. Of the charges that stayed at the defect, those given are up to three that HSE06 has lowest as the Fermi level crosses the gap of GaN, with the one at its top, and the neutral one of a bare O vacancy. None under −4 was tried, and those over +4 only for some impurities and added protons. The defect's own images are removed by that model too, with static permittivities, and its cell is lined up with the clean stack at the far atoms. Each binding energy is calculated as a difference from the same line in a gas, and put on an absolute scale by the measured Al 2p at 79.33 eV in Al(C₅H₇O₂)₃ (as given in Schaaf, Lawrence Berkeley Laboratory preprint LBL-4176, 1975, on an old scale that is probably about 0.2 eV low). A shift uses no measured value. The valence edge of GaN is its bulk's, at the layer's middle in the clean stack, in each functional's own bands, and a crystal's includes spin–orbit coupling. Its distance from this cell's last filled level is our DFT code's, with r²SCAN's for PBEsol. A measurement from the Fermi level is higher by that level's height over the edge. Against measurements, this study's HSE06 values (r²SCAN's at metals) were off on average by 0.32 eV (28.4%) in 55 shifts of atoms at interfaces or defects (with the right sign in 50 of the 51 of 0.3 eV or more), 0.33 eV (12.1%) in 16 shifts between layers (with the right sign in 16 of the 16 of 0.3 eV or more) and 0.42 eV (42% of a typical shift of 1 eV) in 38 lines counted from another element's or from a metal's Fermi level. Our marks are 25% with nine right signs in ten for each of the first two groups, and 0.5 eV for the third. By those, the first misses. Without GeO₂'s values, whose miss led us to change Ge's PAW file, the first group was 0.29 eV (26.6%) off, and the first misses. 49 more measured values have no calculated one. A measured peak's assignment to a bonding is itself often inferred, and some were measured on another shell, as Ga's and Ge's 3d. As a test of the frozen core, HSE06's shifts between gas molecules were set against all-electron ΔSCF in PySCF: Al 2p was, on average over 2 shifts, 0.15 eV (12%) off. Each value is one atom's, in one small model, and atoms of one bonding differ by a few tenths of an eV in a glass. The core is frozen but for the hole."], "members": [{"member": "a vacancy of N (built at N193), 3.5 Å into the Al₀.₂₅Ga₀.₇₅N from interface 1: Al177, 2.1 Å from the defect's centre, with bonds to three N", "HSE06": 0.87, "r²SCAN": 0.79, "PBEsol": 0.76}, {"member": "a vacancy of N (built at N225), 6.1 Å into the Al₀.₂₅Ga₀.₇₅N from interface 1: Al209, 2.1 Å from the defect's centre, with bonds to three N", "HSE06": 0.87, "r²SCAN": 0.79, "PBEsol": 0.79}], "agreement": {"margin": 0.1, "all methods": {"on_each_member's_sign": {"agree": 2, "disagree": 0}, "on_each_pair's_order": {"agree": 0, "disagree": 0, "too_close_to_tell": 1}}, "r²SCAN against HSE06": {"on_each_member's_sign": {"agree": 2, "disagree": 0}, "on_each_pair's_order": {"agree": 0, "disagree": 0, "too_close_to_tell": 1}, "mean_difference": -0.08, "mean_absolute_difference_as_percent_of_the_mean_size": 9.2, "mean_absolute_difference_in_changes_between_members_as_percent_of_their_mean_size": null}, "PBEsol against HSE06": {"on_each_member's_sign": {"agree": 2, "disagree": 0}, "on_each_pair's_order": {"agree": 0, "disagree": 0, "too_close_to_tell": 1}, "mean_difference": -0.095, "mean_absolute_difference_as_percent_of_the_mean_size": 10.9, "mean_absolute_difference_in_changes_between_members_as_percent_of_their_mean_size": null}}}, {"quantity": "the change that the defect makes in an atom's Al 2p binding energy, in eV, with the defect in charge +3", "methods_and_checks": ["XPS binding energies by ΔSCF in VASP 6.6.1, with plane waves to 420 eV and PAW potentials, in the screened hybrid HSE06, the meta-GGA r²SCAN and the GGA PBEsol, each self-consistent. A binding energy is the total energy with one core electron taken from one atom, less the ground state's, with the atoms held. The valence electrons relax about the hole. The hole is spherical and has no spin, and the other core electrons are frozen, so there are no multiplets, spin–orbit splittings, satellites or widths. The structures were relaxed beforehand in our DFT code's HSE06. The runs have the one k-point (¼, ¼, ¼). The electron leaves the cell, and the hole's periodic images are removed by this study's own solution of Komsa and Pasquarello's model, with the layers' calculated optical permittivities. That leaves a lone hole at its nearest interface, with the thick layer on each side going on for ever, and with any layer of under 8.5 Å between them as it is. No layer has free carriers. The defect has the lowest form that a search found near its site, from starts that were built by rule or proposed by learned potentials. It's named as it was built, and its bonds show what it became. Only a few of the added and near atoms have a hole. Most near ones were picked for a bond to an added atom or for the largest change of their potential in our DFT code, so they aren't typical. Each charge has the spin that a search for lower electronic states found in our DFT code, and keeps it with the hole. Of the charges that stayed at the defect, those given are up to three that HSE06 has lowest as the Fermi level crosses the gap of GaN, with the one at its top, and the neutral one of a bare O vacancy. None under −4 was tried, and those over +4 only for some impurities and added protons. The defect's own images are removed by that model too, with static permittivities, and its cell is lined up with the clean stack at the far atoms. Each binding energy is calculated as a difference from the same line in a gas, and put on an absolute scale by the measured Al 2p at 79.33 eV in Al(C₅H₇O₂)₃ (as given in Schaaf, Lawrence Berkeley Laboratory preprint LBL-4176, 1975, on an old scale that is probably about 0.2 eV low). A shift uses no measured value. The valence edge of GaN is its bulk's, at the layer's middle in the clean stack, in each functional's own bands, and a crystal's includes spin–orbit coupling. Its distance from this cell's last filled level is our DFT code's, with r²SCAN's for PBEsol. A measurement from the Fermi level is higher by that level's height over the edge. Against measurements, this study's HSE06 values (r²SCAN's at metals) were off on average by 0.32 eV (28.4%) in 55 shifts of atoms at interfaces or defects (with the right sign in 50 of the 51 of 0.3 eV or more), 0.33 eV (12.1%) in 16 shifts between layers (with the right sign in 16 of the 16 of 0.3 eV or more) and 0.42 eV (42% of a typical shift of 1 eV) in 38 lines counted from another element's or from a metal's Fermi level. Our marks are 25% with nine right signs in ten for each of the first two groups, and 0.5 eV for the third. By those, the first misses. Without GeO₂'s values, whose miss led us to change Ge's PAW file, the first group was 0.29 eV (26.6%) off, and the first misses. 49 more measured values have no calculated one. A measured peak's assignment to a bonding is itself often inferred, and some were measured on another shell, as Ga's and Ge's 3d. As a test of the frozen core, HSE06's shifts between gas molecules were set against all-electron ΔSCF in PySCF: Al 2p was, on average over 2 shifts, 0.15 eV (12%) off. Each value is one atom's, in one small model, and atoms of one bonding differ by a few tenths of an eV in a glass. The core is frozen but for the hole."], "members": [{"member": "a vacancy of N (built at N193), 3.5 Å into the Al₀.₂₅Ga₀.₇₅N from interface 1: Al177, 2.7 Å from the defect's centre, with bonds to four N", "HSE06": 1.56, "r²SCAN": 1.48, "PBEsol": 1.41}, {"member": "a vacancy of N (built at N225), 6.1 Å into the Al₀.₂₅Ga₀.₇₅N from interface 1: Al209, 2.7 Å from the defect's centre, with bonds to four N", "note": "Going by the potential at this atom in our DFT code's HSE06, a cell of twice the area would add +0.10 eV to its line.", "HSE06": 1.57, "r²SCAN": 1.49, "PBEsol": 1.42}], "agreement": {"margin": 0.1, "all methods": {"on_each_member's_sign": {"agree": 2, "disagree": 0}, "on_each_pair's_order": {"agree": 0, "disagree": 0, "too_close_to_tell": 1}}, "r²SCAN against HSE06": {"on_each_member's_sign": {"agree": 2, "disagree": 0}, "on_each_pair's_order": {"agree": 0, "disagree": 0, "too_close_to_tell": 1}, "mean_difference": -0.08, "mean_absolute_difference_as_percent_of_the_mean_size": 5.1, "mean_absolute_difference_in_changes_between_members_as_percent_of_their_mean_size": null}, "PBEsol against HSE06": {"on_each_member's_sign": {"agree": 2, "disagree": 0}, "on_each_pair's_order": {"agree": 0, "disagree": 0, "too_close_to_tell": 1}, "mean_difference": -0.15, "mean_absolute_difference_as_percent_of_the_mean_size": 9.6, "mean_absolute_difference_in_changes_between_members_as_percent_of_their_mean_size": null}}}]}